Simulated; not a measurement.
{"formula": "VNiAs", "space_group": "P-62m", "property": "magnetic ground state among collinear orders", "method": {"name": "r²SCAN", "program": "dft", "known_error": "On metals of V to Ni other than oxides and halides in our tests, it told rightly whether a magnet has a net moment or is an antiferromagnet in 82 of 96, made strong magnets' net moments 14% too large on average, and gave moments to 13 of 22 that have no magnetic order. Its competing phases and elements may have used any of our builds. Put on one zero, their energies agreed within 0.13 meV per atom in nine of ten, but about one magnetic run in fifty ended in another state."}, "notes": ["The moments are spins alone, and a site's is that within a sphere whose radius is about 0.4 of its atom's shortest bond.", "A label such as As1 counts that element's sites, in the structure's order.", "Plain r²SCAN's moments in the antiferromagnetic metals that we tested were about right where the measured ones are large, but 1 to 2 μB too high where those are about 2 μB or less. Plain r²SCAN also gives moments, small or large, to many metals that have no magnetic order.", "r²SCAN's large moments on V made several metals' volumes over 5% too large in our tests."], "caution": "Some of these results are doubtful; see the notes after them.", "values": {"magnetic_order": "antiferromagnetic", "kind_of_order_is_decided_in_this_method": true, "net_moment_μB_per_formula_unit": 0.0, "site_moments_μB": {"V": [1.81, -1.81, 1.77, -1.77], "As1": [0.08, -0.08]}, "list_of_orders": [{"order": "the ground state's order (spins opposed in 2/3 of the V–V pairs at 3.15 Å, all at 3.71 Å, none at 4.40 Å and 2/3 at 6.07 Å)", "energy_meV_per_magnetic_atom": -21}, {"order": "spins opposed in 2/3 of the V–V pairs at 3.15 Å, all at 3.71 Å, 2/3 at 4.40 Å and 2/3 at 6.07 Å", "energy_meV_per_magnetic_atom": -10.4}, {"order": "spins opposed in 2/3 of the V–V pairs at 3.15 Å, all at 3.71 Å, 2/3 at 4.40 Å and none at 6.07 Å", "energy_meV_per_magnetic_atom": -7.1}, {"order": "spins opposed in 2/3 of the V–V pairs at 3.15 Å, none at 3.71 Å, none at 4.40 Å and 2/3 at 6.07 Å", "energy_meV_per_magnetic_atom": -0.8}, {"order": "parallel spins", "energy_meV_per_magnetic_atom": 0}]}, "structure": {"cell": {"a": 6.084, "c": 3.717}, "sites": [["V", "3f", 0.4143, 0, 0], ["Ni", "3g", 0.7484, 0, 0.5], ["As", "1a", 0, 0, 0], ["As", "2d", "1/3", "2/3", 0.5]], "relaxed_in": "r²SCAN", "starting_structure": "a calculated one from the Open Quantum Materials Database"}, "ground_state": {"method": "r²SCAN", "program": "dft", "energy_above_hull_meV_per_atom": 11}, "notes_on_the_results": {"notes": ["By their coarse meshes of k-points, the list's energies can be several meV off.", "The crystal lies 11 meV per atom above another structure of this formula, one from the Materials Project in space group Pnma.", "Spins are opposed in 2/3 of the V–V pairs at 3.17 Å and in all at 3.72 Å.", "This is the lowest state found from ten collinear starts. The list's distances and energies, per V, are from rougher runs with fewer k-points, on the structure relaxed from parallel spins. With the two compared states relaxed and with the full k-points, this state lies 28 meV per V below parallel spins. The list leaves out further states, from +19.8 up.", "By our own fit to the orders' energies, the couplings compete. So a non-collinear order, which this search leaves out, is likely to be lower.", "In its magnetic order, a distortion shifts atoms by up to 0.03 Å, which is averaged out in the structure that is given."]}}